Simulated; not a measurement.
{"formula": "Hf4AlGe", "space_group": "I422", "property": "electric field gradients and quadrupole couplings", "method": {"name": "r²SCAN", "program": "dft", "known_error": "In our tests on 74 crystals, 83 quadrupole couplings of various elements lay typically 10% from the measured ones, and within 25% four times in five, though small ones can be far off."}, "notes": ["The gradients are for atoms at rest. Vzz is the tensor's principal value of largest size. A coupling is the size of eQVzz/h, for the isotope's tabulated quadrupole moment Q (Stone, IAEA, INDC(NDS)-0833, 2021).", "Spin–orbit coupling is left out, which can move the gradients at and beside Hf. In our tests it moved some heavy elements' by next to nothing, and Bi's in Bi₂Se₃ by over half."], "caution": "Some of these results are doubtful; see the notes after them.", "values": {"sites": {"Hf": {"Vzz_1e21_V_per_m2": -12.2, "asymmetry": 0.1, "isotope": "177Hf", "quadrupole_coupling_size_MHz": 994, "highest_NQR_line_MHz": 213}, "Al": {"Vzz_1e21_V_per_m2": 3.31, "asymmetry": 0.0, "Vzz_axis": "along c (towards a neighbouring Ge)", "isotope": "27Al", "quadrupole_coupling_size_MHz": 11.7, "highest_NQR_line_MHz": 3.52}, "Ge": {"Vzz_1e21_V_per_m2": 4.78, "asymmetry": 0.0, "isotope": "73Ge", "quadrupole_coupling_size_MHz": 22.7, "highest_NQR_line_MHz": 3.78}}}, "structure": {"cell": {"a": 6.701, "c": 5.251}, "sites": [["Hf", "8j", 0.1532, 0.6532, 0.25], ["Al", "2a", 0, 0, 0], ["Ge", "2b", 0, 0, 0.5]], "relaxed_in": "r²SCAN", "starting_structure": "a guess, made by putting other elements into another crystal's structure, and relaxing or resizing it with learned potentials"}, "ground_state": {"method": "r²SCAN", "program": "dft", "energy_above_hull_meV_per_atom": 0, "magnetic_order": "none"}, "notes_on_the_results": {"notes": ["By Löwdin's projections, Al's p orbital along the axis of Vzz holds 0.65 electrons, and the two across it 0.96 each on average. These counts move charge from anions to cations, so they compare only between sites with like neighbours, and to about 0.03 electron. In our tests such counts followed large changes of a gradient, but not always those of about 10%.", "At Hf and Ge, a coarser mesh of k-points may change the gradient by up to a quarter, or by 0.04 × 10²¹ V/m² where it is small.", "The remaining notes are on the crystal's structure and ground state.", "Learned potentials relaxed some other structures of this formula and put them higher, and DFT didn't calculate them, so one may still be lower."]}, "run_times": {"this_property": ["r²SCAN single point with electric field gradients (6 atoms, 16×16×16 k-mesh): 26 s on 16 vCPUs (AMD EPYC).", "r²SCAN single point with electric field gradients (6 atoms, 1,536 k-points): 39 s on 4 vCPUs (AMD EPYC).", "r²SCAN single point (6 atoms, 720 k-points): 31 s on 4 vCPUs (AMD EPYC).", "Together these used 12 vCPU-minutes."]}}